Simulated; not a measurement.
{"formula": "FeRuRh6", "space_group": "P4/mmm", "property": "magnetic moments under pressure", "method": {"name": "r²SCAN, from cells of slightly less and more volume with the shape and atoms relaxed, at 0 K", "program": "dft", "known_error": "In our tests of r²SCAN on three strongly magnetic metals, the net moment's fall with pressure was within 12% of the measured one in two of them, but three times too small in YFe₂, and in 29 crystals whose d ln m/d ln V was 1 or more, another meta-GGA found no magnetic order in half, and typically differed by a factor of two in the rest."}, "notes": ["The remaining notes are on the crystal's structure and ground state.", "r²SCAN puts the magnetic metals Cr, Fe and Co too low in energy beside many of their compounds, so one that has been made can seem unstable, most of all where that element is among its competing phases.", "r²SCAN can give a metal moments that are too large, or that the real one lacks, and can choose the wrong order."], "values": {"log_moment_slope_with_log_volume": 0.75, "hydrostatic_bulk_modulus_GPa": 267}, "structure": {"cell": {"a": 3.779, "c": 7.605}, "sites": [["Fe", "1a", 0, 0, 0], ["Ru", "1b", 0, 0, 0.5], ["Rh", "1c", 0.5, 0.5, 0], ["Rh", "1d", 0.5, 0.5, 0.5], ["Rh", "4i", 0, 0.5, 0.252]], "relaxed_in": "r²SCAN", "starting_structure": "a calculated one from the Alexandria database"}, "ground_state": {"method": "r²SCAN", "program": "dft", "energy_above_hull_meV_per_atom": 18, "magnetic_order": "antiferromagnetic"}, "notes_on_the_results": {"notes": ["With 2% less and more volume (steps of 0.02 in ln V), and the shape and atoms relaxed, in the same magnetic order, the pressure changes by +5.61 and −5.07 GPa, which is a bulk modulus of 267 GPa. Each 1% of volume changes a by 0.33% and c by 0.35%.", "The integral of the spin density's size, which is 0.54 μB per atom, changes by −1.44% when squeezed and by +1.55% when stretched, so d ln m/d ln V is 0.75."]}, "run_times": {"this_property": ["r²SCAN relaxation in a fixed cell, 6 runs (16 atoms, 400 k-points, spin-polarised): from 45 s (1 step) to 2.5 min (3 steps) on 16 vCPUs (Intel Xeon), summing to 8.7 min."]}}